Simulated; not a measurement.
{"formula": "Cs2TlInI4", "space_group": "P2/m", "property": "relaxed structure and formation energy", "method": {"name": "r²SCAN+rVV10", "program": "our DFT code"}, "notes": ["A learned potential took the relaxation's first steps, and DFT finished it. No distortion of lower symmetry was looked for, except any that an order of spins or orbitals brings, so the crystal may be unstable against one.", "The values with spin–orbit coupling rest on a further run, with no atom moved. All the others leave it out. In our tests on six compounds, our DFT code and VASP differed by 0.01 eV per atom on average in the coupling's effect on the formation energy.", "The hull is built from a list of measured and predicted phases of these elements, in the same method. Most of those were relaxed by a learned potential and then loosely by DFT, which in a few left the potential's cell as it was.", "Without spin–orbit coupling, which lowers free atoms of Tl, Pb, Bi and Po, the cohesive energy is too high.", "A label such as Cs1 counts that element's sites, in the structure's order.", "The formation energy is relative to bcc Cs, hcp Tl, fcc In and solid I₂.", "Our list of phases has no other structure of this formula, so none was compared.", "Without spin–orbit coupling, the gap in r²SCAN+rVV10 of a halide of Tl or Pb is typically about 10% too narrow.", "With spin–orbit coupling a gap in r²SCAN+rVV10 is usually too narrow, so it needn't be nearer the real one than the gap without."], "values": {"formation_energy_eV_per_atom": -1.154, "energy_above_hull_meV_per_atom": 58, "cohesive_energy_eV_per_atom": 2.7, "band_gap_eV": 2.71, "gap_is_direct": false, "least_direct_gap_eV": 2.84, "density_g_per_cm3": 4.67, "volume_Å3_per_atom": 48.61, "magnetic_order": "none", "formation_energy_with_spin_orbit_eV_per_atom": -1.122, "band_gap_with_spin_orbit_eV": 2.55, "least_direct_gap_with_spin_orbit_eV": 2.64, "dimensions_of_bonding": 3, "is_polar": false, "nearest_neighbours_Å": {"In–I": 3.51, "Tl–I": 3.52, "Cs–I": 3.79}, "neighbours": {"Cs1": "6 I at 3.80 Å [CsI₆ octahedron, angles 85 to 95°]", "Cs2": "6 I at 3.79 Å [CsI₆ octahedron, angles 85 to 95°]", "Tl": "6 I at 3.52 Å [TlI₆ octahedron, angles 86 to 94°]", "In": "6 I at 3.51 Å [InI₆ octahedron, angles 86 to 94°]", "I1": "1 In at 3.51 Å, 2 Tl at 3.52 Å and 3 Cs (2 at 3.79 and 1 at 3.80 Å)", "I2": "2 In at 3.51 Å, 1 Tl at 3.52 Å and 3 Cs (1 at 3.79 and 2 at 3.80 Å)"}, "lowest_mixture_of_other_formulas": [{"formula": "CsI", "space_group": "Pm-3m", "share_of_atoms": 0.5, "formation_energy_eV_per_atom": -1.802, "structure_is_from": "the Materials Project"}, {"formula": "InI", "space_group": "Cmcm", "share_of_atoms": 0.25, "formation_energy_eV_per_atom": -0.522, "structure_is_from": "the Materials Project"}, {"formula": "TlI", "space_group": "Cmcm", "share_of_atoms": 0.25, "formation_energy_eV_per_atom": -0.724, "structure_is_from": "the Materials Project"}], "energy_above_that_mixture_meV_per_atom": 58}, "structure": {"cell": {"a": 8.908, "b": 5.144, "c": 8.991, "beta": 109.3}, "sites": [["Cs", "1a", 0, 0, 0], ["Cs", "1e", 0.5, 0.5, 0], ["Tl", "1f", 0, 0.5, 0.5], ["In", "1g", 0.5, 0, 0.5], ["I", "2m", 0.2417, 0, 0.7225], ["I", "2n", 0.2602, 0.5, 0.2781]], "relaxed_in": "r²SCAN+rVV10", "before_relaxation": {"source": "a calculated one from the Alexandria database", "space_group": "P2/m", "cell": {"a": 9.113, "b": 5.274, "c": 9.133, "beta": 109.55}, "sites": [["Cs", "1a", 0, 0, 0], ["Cs", "1e", 0.5, 0.5, 0], ["Tl", "1f", 0, 0.5, 0.5], ["In", "1g", 0.5, 0, 0.5], ["I", "2m", 0.2426, 0, 0.7236], ["I", "2n", 0.2607, 0.5, 0.2769]]}}, "notes_on_the_results": {"notes": ["Through its 6 I, Tl shares edges with 2 Tl and 4 In. Through its 6 I, In shares edges with 4 Tl and 2 In. That count leaves out Cs.", "No moments survive from a start with parallel spins.", "The band gap is indirect, from the zone-boundary point k = (0, 0.5, 0.5) to the zone-boundary point k = (0, 0, 0.5). The least direct gap lies at the zone-boundary point k = (0, 0, 0.5). Here k is in the reciprocal axes of the conventional cell."], "on_the_method": {"known_error": "On compounds with a large volume per atom in our tests, it missed measured formation enthalpies by 0.06 eV per atom and volumes by 1.7% on average. Its competing phases and elements may have used any of our builds. Put on one zero, their energies agreed within 0.13 meV per atom in nine of ten, but about one magnetic run in fifty ended in another state."}}, "run_times": {"relaxation_and_ground_state": ["The learned potential PET-MAD, first guess at the structure, which DFT may not use (8 atoms): 14 s on 4 vCPUs (AMD EPYC).", "Our DFT code, r²SCAN+rVV10 single point, 2 runs (8 atoms): 12 s (16 k-points) and 27 s (32 k-points, spin-polarised) on 4 vCPUs (Intel Xeon).", "Our DFT code, r²SCAN+rVV10 relaxation, 2 runs (8 atoms): 16 s (32 k-points, 6 steps) and 16 s (120 k-points, 3 steps) on 16 vCPUs (Intel Xeon).", "Our DFT code, r²SCAN+rVV10 single point with band energies (8 atoms, 32 k-points, bands at 47 k-points): 9 s on 16 vCPUs (Intel Xeon).", "Our DFT code, r²SCAN+rVV10 single point with band energies (8 atoms, 32 k-points, bands at 32 k-points): 23 s on 4 vCPUs (Intel Xeon).", "Our DFT code, r²SCAN+rVV10+SOC single point with band energies, 2 runs (8 atoms, 16 k-points): 14 s (with a search for the band edges over many further k-points) and 15 s (bands at 12 k-points) on 16 vCPUs (Intel Xeon).", "Together these used 24 vCPU-minutes."]}}